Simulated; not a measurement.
{"formula": "RaSiH6", "space_group": "R-3m", "property": "refractive index and optical absorption", "method": {"name": "r²SCAN by independent particles, moved to HSE06's gap, without excitons, local fields, phonons or spin–orbit coupling", "program": "dft", "known_error": "In our tests on 54 crystals with direct gaps over 1.2 eV, it missed the refractive index measured below the gap by 3% on average, while Abbe numbers were about a quarter too high, and absorption near the edge was often only half the measured."}, "notes": ["The onsets share the error of HSE06's gap. In our tests on 150 semiconductors to which it gave 1 to 4 eV, HSE06 missed the measured gap by 0.3 eV on average, and was up to about 1 eV too narrow in ionic ones.", "The remaining notes are on the crystal's structure and ground state.", "Nearly all the compounds of Ra from which the hull is built are copies of like elements' compounds, so a missing competing phase is likelier than usual.", "The gap in r²SCAN is typically 20 to 30% too narrow, by our tests."], "structure": {"cell": {"a": 7.004, "c": 6.771}, "sites": [["Ra", "3a", 0, 0, 0], ["Si", "3b", 0, 0, 0.5], ["H", "18h", 0.1055, 0.8945, 0.6405]], "relaxed_in": "r²SCAN", "starting_structure": "a guess, made by putting other elements into another crystal's structure, with its cell estimated from like compounds, by learned potentials and a fit to DFT's volumes"}, "values": {"refractive_index_at_long_wavelengths": 1.96, "electronic_permittivity": 3.83, "refractive_index_at_589_nm": 2.01, "refractive_index_at_589_nm_by_polarisation": {"across c": 1.99, "along c": 2.06}, "birefringence_at_long_wavelengths": 0.062, "birefringence_at_589_nm": 0.068, "abbe_number": 24, "onset_of_direct_absorption_at_1_per_μm_eV": 3.95, "onset_above_band_gap_eV": 1.19, "onset_of_direct_absorption_at_10_per_μm_eV": 4.77, "direct_absorption_at_589_nm_per_μm": 0, "efficiency_of_an_ideal_solar_cell_0.5_μm_thick_by_direct_absorption_percent": 0.1}, "ground_state": {"method": "r²SCAN", "program": "dft", "energy_above_hull_meV_per_atom": 0, "magnetic_order": "none"}, "notes_on_the_results": {"notes": ["Every transition is moved up by 0.53 eV, which makes the least direct gap 3.84 eV, as in HSE06. The band gap in HSE06 is 2.76 eV, and without phonons nothing is absorbed between the two.", "The transition across r²SCAN's least direct gap, at Γ, is forbidden or nearly so: its Kane energy 2|p|²/m is under 0.01 eV. The first transition at that point whose mean Kane energy is 1 eV or more lies 1.97 eV higher.", "Some polarisation reaches 1 per μm at 3.91 eV, and at 4.21 eV all of them do, a spread of 0.30 eV. By axis, it is first reached at 3.91 eV across c and 4.21 eV along c.", "Up to 11 eV, the mean ε₂, smoothed by 0.1 eV, has peaks of 4.0 at 5.4 eV, 4.4 at 6.3 eV and 6.5 at 8.0 eV.", "Sunlight (AM1.5G) offers 3.5 mA/cm² above the band gap of 2.76 eV, of which a film 500 nm thick on a mirror, with no reflection at its front, absorbs 0.0 by direct transitions. With only the radiative loss of a perfect absorber with that gap, a film's efficiency would be 0.1%. With so indirect a gap a real film also absorbs with a phonon's help, as silicon does, and could be far more efficient."]}, "run_times": {"this_property": ["HSE06 single point with band energies (8 atoms, 5×5×5 k-mesh, bands at 1 k-point): 5 s on 16 vCPUs (AMD EPYC).", "r²SCAN single point with independent-particle optics, 2 runs (8 atoms, 160 k-points): 8 s (1 k-point for the optics, 18 empty bands) and 41 s (28 empty bands, k·p interpolation between the k-points) on 4 vCPUs (Intel Xeon).", "Together these used 4.6 vCPU-minutes."]}}